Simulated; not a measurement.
{"formula": "Hg5Se4S", "space_group": "R3m", "property": "relaxed structure and formation energy", "method": {"name": "r²SCAN+rVV10", "program": "our DFT code", "known_error": "On compounds with a large volume per atom in our tests, it missed measured formation enthalpies by 0.06 eV per atom and volumes by 1.7% on average. Its competing phases and elements may have used one too. Put on one zero, their energies agreed within 0.13 meV per atom in nine of ten, but about one magnetic run in fifty ended in another state."}, "notes": ["A learned potential took the relaxation's first steps, and DFT finished it. No distortion of lower symmetry was looked for, except any that an order of spins or orbitals brings, so the crystal may be unstable against one.", "The values with spin–orbit coupling rest on a further run, with no atom moved. All the others leave it out. In our tests on six compounds, our DFT code and VASP differed by 0.01 eV per atom on average in the coupling's effect on the formation energy.", "The hull is built from a list of measured and predicted phases of these elements, in the same method. Most of those were relaxed by a learned potential and then loosely by DFT, which in a few left the potential's cell as it was.", "A label such as Hg1 counts that element's sites, in the structure's order.", "The formation energy is relative to solid Hg, trigonal Se and orthorhombic S₈.", "Our list of phases has no other structure of this formula, so none was compared."], "caution": "Some of these results are doubtful; see the notes after them.", "values": {"formation_energy_eV_per_atom": -0.219, "energy_above_hull_meV_per_atom": 32, "cohesive_energy_eV_per_atom": 1.98, "band_gap_eV": 0.0, "states_at_fermi_level_per_eV_per_atom": 0.008, "unenhanced_sommerfeld_coefficient_mJ_per_K2_per_mol_of_atoms": 0.019, "density_g_per_cm3": 7.93, "volume_Å3_per_atom": 28.3, "magnetic_order": "none", "formation_energy_with_spin_orbit_eV_per_atom": -0.232, "band_gap_with_spin_orbit_eV": 0.0, "states_at_fermi_level_with_spin_orbit_per_eV_per_atom": 0.0, "dimensions_of_bonding": 3, "is_polar": true, "nearest_neighbours_Å": {"Hg–S": 2.55, "Hg–Se": 2.65}, "neighbours": {"Hg1": "3 S at 2.59 Å and 1 Se at 2.67 Å [HgS₃Se tetrahedron]", "Hg2, Hg4 and Hg5": "4 Se at 2.65 Å [HgSe₄ tetrahedron]", "Hg3": "1 S at 2.55 Å and 3 Se at 2.65 Å [HgSSe₃ tetrahedron]", "Se1, Se2, Se3 and Se4": "4 Hg at 2.65 to 2.67 Å", "S": "4 Hg (1 at 2.55 and 3 at 2.59 Å)"}, "lowest_mixture_of_other_formulas": [{"formula": "HgSe", "space_group": "P3_221", "share_of_atoms": 0.8, "formation_energy_eV_per_atom": -0.254, "structure_is_from": "the Materials Project"}, {"formula": "HgS", "space_group": "P3_221", "share_of_atoms": 0.2, "formation_energy_eV_per_atom": -0.242, "structure_is_from": "the Materials Project"}], "energy_above_that_mixture_meV_per_atom": 32}, "structure": {"cell": {"a": 4.307, "c": 52.844}, "sites": [["Hg", "3a", 0, 0, 0], ["Hg", "3a", 0, 0, 0.1977], ["Hg", "3a", 0, 0, 0.3956], ["Hg", "3a", 0, 0, 0.5987], ["Hg", "3a", 0, 0, 0.7966], ["Se", "3a", 0, 0, 0.1475], ["Se", "3a", 0, 0, 0.5485], ["Se", "3a", 0, 0, 0.7464], ["Se", "3a", 0, 0, 0.9495], ["S", "3a", 0, 0, 0.3473]], "relaxed_in": "r²SCAN+rVV10", "before_relaxation": {"source": "a calculated one from the Alexandria database", "space_group": "R3m", "cell": {"a": 4.389, "c": 53.822}, "sites": [["Hg", "3a", 0, 0, 0], ["Hg", "3a", 0, 0, 0.1978], ["Hg", "3a", 0, 0, 0.3958], ["Hg", "3a", 0, 0, 0.5989], ["Hg", "3a", 0, 0, 0.7968], ["Se", "3a", 0, 0, 0.1476], ["Se", "3a", 0, 0, 0.5486], ["Se", "3a", 0, 0, 0.7466], ["Se", "3a", 0, 0, 0.9495], ["S", "3a", 0, 0, 0.3475]]}}, "notes_on_the_results": {"notes": ["The states at the Fermi level are averaged over about 0.1 eV. The mesh of k-points doesn't resolve so few, so they and the Sommerfeld coefficient are only rough.", "Through its 1 Se and 3 S, Hg1 shares corners with 12 Hg (Hg–S/Se–Hg 106 to 112°). Through their 4 Se, Hg2, Hg4 and Hg5 each share corners with 12 Hg (Hg–Se–Hg 109 to 110°). Through its 3 Se and 1 S, Hg3 shares corners with 12 Hg (Hg–S/Se–Hg 106 to 110°).", "The HgSe in the mixture lies 24 meV per atom below its usual form, which is in space group F-43m (COD 9000047).", "The relaxed crystal is itself among the listed phases, one from Alexandria.", "No lower state came from starting with parallel spins.", "Any gap is under 0.05 eV, as the valence and conduction bands touch or nearly do. They are at most 0.01 eV apart.", "With spin–orbit coupling any gap is at most 0.04 eV.", "Its bands, in r²SCAN+rVV10, touch or overlap only slightly, and that functional can close a real gap."]}, "run_times": {"relaxation_and_ground_state": ["The learned potential PET-MAD, first guess at the structure, which DFT may not use (10 atoms): 13 s on 4 vCPUs (Intel Xeon).", "Our DFT code, r²SCAN+rVV10 single point, 5 runs (10 atoms): from 12 s (128 k-points, spin-polarised, light settings) to 48 s (361 k-points) on 4 vCPUs, summing to 2.0 min.", "Our DFT code, r²SCAN+rVV10 relaxation (10 atoms, 169 k-points, 5 steps): 23 s on 4 vCPUs (AMD EPYC 9R45).", "Our DFT code, r²SCAN+rVV10 single point with band energies, 3 runs (10 atoms, 196 k-points): from 16 s (bands at 12 k-points) to 32 s (bands at 88 k-points) on 4 vCPUs, summing to 73 s.", "Our DFT code, r²SCAN+rVV10 single point with band energies (10 atoms, 196 k-points, bands at 280 k-points): 54 s on 16 vCPUs (Intel Xeon).", "Our DFT code, r²SCAN+rVV10 single point with density of states (10 atoms, 100 k-points, 800-point k-mesh for the density of states): 83 s on 4 vCPUs (Intel Xeon Platinum 8124M).", "Our DFT code, r²SCAN+rVV10+SOC single point with density of states (10 atoms, 100 k-points, 800-point k-mesh for the density of states): 10 s on one H100 GPU.", "Our DFT code, r²SCAN+rVV10+SOC single point with band energies (10 atoms, 100 k-points, bands at 8 k-points): 52 s on 4 vCPUs (Intel Xeon 6975P-C).", "Together these used 39 vCPU-minutes and 10 s of an H100."]}}